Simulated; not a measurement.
{"material": "amorphous Fe₈₅B₁₅", "nominal_atomic_percent": {"B": 15.0, "Fe": 85.0}, "how_its_cells_were_made": "The learned potential PET-OMat-S 1.0 cooled 4 melts of about 100 atoms (starting temperature 2400 to 2600 K) at 66 to 71 K/ps, with its pressure corrected to DFT's, to 45% of their starting temperature, and then to 300 K in a few ps. VASP, in r²SCAN at one k-point, with collinear spin from a ferromagnetic start, then relaxed each glass's atoms and volume at 0 K. So fast a quench leaves more disorder than a real glass has, and the composition may really crystallise or unmix.", "cell": "Number 3 of 4. One cell's values scatter about the glass's.", "atoms_in_the_cell": {"B": 16, "Fe": 88}, "structure": {"method": "A learned potential's quench, relaxed in r²SCAN by VASP.", "cubic_cell_side_angstrom": 10.432, "positions_angstrom": {"B": [[0.37, 6.83, 9.54], [3.66, 8.91, 0.88], [5.01, 1.44, 0.99], [7.75, 0.88, 4.02], [6.7, 9.74, 9.46], [7.23, 1.67, 7.37], [3.91, 2.19, 5.0], [0.5, 8.07, 6.13], [1.98, 10.24, 7.74], [0.89, 0.2, 0.58], [8.2, 9.44, 10.28], [0.51, 3.23, 7.66], [3.64, 5.36, 5.86], [8.01, 2.73, 8.63], [2.24, 2.44, 2.41], [1.59, 6.99, 2.36]], "Fe": [[6.99, 0.39, 0.91], [5.87, 8.06, 8.23], [5.9, 0.14, 7.78], [5.63, 0.95, 4.63], [0.46, 8.93, 1.77], [9.78, 1.59, 4.83], [3.76, 9.28, 7.87], [3.18, 5.73, 8.2], [1.25, 1.52, 6.84], [9.09, 4.38, 7.28], [5.23, 9.45, 5.93], [10.31, 9.86, 7.33], [0.77, 2.41, 0.88], [9.56, 4.4, 1.73], [9.38, 0.45, 0.85], [0.49, 7.89, 4.01], [1.7, 7.94, 8.03], [6.89, 9.38, 3.64], [2.13, 3.32, 8.99], [4.72, 10.2, 10.03], [2.57, 8.83, 2.73], [6.05, 8.36, 0.62], [1.13, 4.95, 10.39], [9.34, 1.95, 7.12], [2.21, 9.59, 9.81], [8.04, 7.39, 9.82], [6.37, 7.04, 2.81], [3.62, 5.19, 0.14], [4.18, 2.29, 2.85], [7.14, 4.45, 9.3], [4.73, 4.76, 2.42], [7.63, 6.35, 7.6], [2.87, 6.6, 3.99], [0.58, 5.55, 3.65], [8.94, 8.48, 5.45], [5.34, 3.66, 4.84], [2.51, 8.75, 5.63], [8.07, 8.96, 7.88], [5.66, 6.13, 9.79], [0.78, 10.11, 4.95], [8.07, 2.83, 0.49], [9.84, 7.25, 7.75], [3.41, 1.29, 8.66], [6.49, 1.96, 2.64], [6.09, 1.87, 9.42], [7.35, 5.32, 5.3], [10.21, 8.94, 9.8], [5.14, 2.21, 6.83], [2.94, 3.51, 6.67], [0.66, 3.87, 5.68], [3.39, 0.65, 6.32], [7.54, 5.76, 1.08], [0.79, 5.26, 8.0], [10.2, 6.7, 1.25], [9.92, 3.17, 9.42], [4.63, 3.76, 8.79], [1.92, 1.94, 4.64], [2.89, 0.56, 1.25], [2.86, 4.16, 4.28], [7.13, 4.31, 2.97], [3.31, 2.85, 0.56], [9.14, 4.09, 4.32], [1.71, 6.23, 6.01], [8.89, 2.1, 2.64], [1.98, 7.27, 0.32], [9.25, 5.41, 9.68], [7.5, 2.6, 5.12], [0.58, 3.2, 3.22], [5.1, 5.97, 4.5], [9.19, 10.0, 3.34], [8.39, 0.7, 8.98], [6.9, 3.66, 7.14], [3.38, 0.22, 3.99], [4.11, 7.32, 6.43], [7.81, 0.14, 6.01], [8.66, 6.5, 3.35], [5.71, 3.51, 0.71], [4.96, 10.07, 2.21], [0.72, 1.07, 9.15], [4.64, 8.35, 3.99], [2.17, 4.8, 2.04], [3.94, 7.69, 9.62], [6.65, 7.61, 5.65], [8.39, 8.42, 1.67], [0.86, 0.73, 2.71], [4.07, 7.04, 1.8], [9.73, 6.16, 5.65], [5.42, 5.44, 7.05]]}}, "density": {"method": "The volume that VASP's r²SCAN gave after the learned potential's quench.", "known_error": "Against 31 measured amorphous metals it was 3% high on average, and its root-mean-square error in a change was 9%.", "g_per_cm3": 7.44}}